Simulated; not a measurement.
{"formula": "Y6Pt13Ga4", "space_group": "Im-3m", "property": "surface energy and work function", "of": {"face": "(2 1 1)", "terminations": ["2 Pt, with Pt at 0.13 Å beneath it as cut", "2 Y, with 2 Pt at 1.03 Å beneath it as cut"]}, "method": {"name": "r²SCAN on a slab", "program": "dft", "known_error": "In our r²SCAN tests, work functions were 0.2 eV too low on average and up to 0.7 (37 faces of 16 crystals), and five elements' mean surface energies within 21% of measurement; compounds' are untested."}, "notes": ["The surface stress is rough: in our test on one face of a metal, it went from 0.8 to 1.9 N/m with the mesh and the thickness.", "The cut breaks 20.8 Y–Pt (2.86 to 3.06 Å), 7.2 Pt–Ga (2.56 Å) and 7.2 Pt–Pt (2.75 Å) bonds per nm², for the two new faces together.", "The slab's two sides differ, so its energy and stress are their means, and any pair of numbers is in the order of the terminations.", "The slab is bare and stoichiometric. A learned potential (PET-OMat) chose its cut and starting positions, from which r²SCAN relaxed it, with its middle held. A reconstruction may have been missed, and no other thickness was tried.", "The values leave out spin–orbit coupling."], "values": {"mean_surface_energy_J_per_m2": 1.68, "work_function_eV": [3.84, 3.38], "mean_tensile_surface_stress_averaged_over_directions_N_per_m": 1.2, "outer_atoms_move_out_from_slab_middle_A": [{"Pt": -0.2}, {"Y": -0.3}]}, "structure": {"cell": {"a": 9.498}, "sites": [["Y", "12e", 0.3009, 0, 0], ["Pt", "2a", 0, 0, 0], ["Pt", "24h", 0, 0.3218, 0.3218], ["Ga", "8c", 0.25, 0.25, 0.25]], "relaxed_in": "r²SCAN", "starting_structure": "a measured one from the Crystallography Open Database", "slab": {"atoms": 69, "thickness_A": 11.6, "surface_cell": {"a": 8.23, "b": 13.43, "gamma": 90.0}}}, "ground_state": {"method": "r²SCAN", "program": "dft", "energy_above_hull_meV_per_atom": 0, "magnetic_order": "none"}, "notes_on_the_results": {"notes": ["Another cut of this face gives 1.68 J/m².", "Another cut of this face gives 1.68 J/m², as the mean of its two sides."]}, "run_times": {"this_property": ["The learned potential PET-OMat, first guess at the structure, which DFT may not use (23 atoms): 9 s on 4 vCPUs (AMD EPYC).", "The learned potential PET-OMat, screening and relaxations of candidate slabs, 4 runs: from 65 s (at most 112 atoms, 1 face) to 2.3 min (at most 112 atoms, 5 faces) on 16 vCPUs, summing to 6.0 min.", "r²SCAN relaxation in a fixed cell, 5 runs (cell with vacuum): from 54 s (46 atoms, 25 k-points, 5 steps) to 4.1 min (69 atoms, 15 k-points, 6 steps) on 16 vCPUs (AMD EPYC), summing to 11 min.", "r²SCAN single point, 8 runs: from 54 s (23 atoms, 504 k-points) to 3.5 min (69 atoms, 35 k-points, cell with vacuum) on 16 vCPUs, summing to 16 min.", "Together these used 9.0 vCPU-hours.", "These runs were for 5 cuts of its faces together."]}}